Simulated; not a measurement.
{"formula": "C18H12N2O2", "space_group": "P-1", "property": "relaxed structure and formation energy", "method": {"name": "r²SCAN+rVV10", "program": "dft", "known_error": "On molecular and organic crystals with hydrogen in our tests, none with a Hubbard U, it put 14 formation energies 0.1 eV per atom below their measured enthalpies, and made volumes 5% too small, on average. Its competing phases and elements may have used any of our builds. Put on one zero, their energies agreed within 0.13 meV per atom in nine of ten, but about one magnetic run in fifty ended in another state."}, "notes": ["The hull is built from a list of measured and predicted phases of these elements, in the same method. Most of those were relaxed by a learned potential and then loosely by DFT, which in a few left the potential's cell as it was.", "The formation energy leaves out zero-point energy, which matters with so much hydrogen, and in our tests those of compounds rich in N–H bonds lay 0.06 to 0.19 eV per atom below their measured enthalpies.", "The cohesive energy is relative to free atoms, and not to free molecules.", "An organic compound can lie far above the hull and still keep, since its bonds change only over high barriers.", "The groups are judged by their atoms' distances, and leave out bonds to metals.", "A label such as C1 counts that element's sites, in the structure's order.", "The formation energy is relative to graphite, H₂ molecules, O₂ molecules and N₂ molecules.", "Our list of phases has no other structure of this formula, so none was compared."], "caution": "Some of these results are doubtful; see the notes after them.", "structure": {"cell": {"a": 3.71, "b": 6.35, "c": 13.458, "alpha": 87.02, "beta": 86.87, "gamma": 87.42}, "sites": [["C", "2i", 0.0104, 0.1613, 0.3902], ["C", "2i", 0.0371, 0.4077, 0.2409], ["C", "2i", 0.0815, 0.9833, 0.4517], ["C", "2i", 0.1121, 0.2079, 0.2866], ["C", "2i", 0.1388, 0.4478, 0.1414], ["C", "2i", 0.2606, 0.7773, 0.455], ["C", "2i", 0.2907, 0.0504, 0.2304], ["C", "2i", 0.3142, 0.2909, 0.0861], ["C", "2i", 0.3895, 0.0925, 0.131], ["H", "2i", 0.0813, 0.6031, 0.1069], ["H", "2i", 0.0984, 0.468, 0.7173], ["H", "2i", 0.3093, 0.5565, 0.5775], ["H", "2i", 0.3535, 0.8969, 0.2661], ["H", "2i", 0.3958, 0.3245, 0.0085], ["H", "2i", 0.4674, 0.0287, 0.9114], ["O", "2i", 0.4426, 0.6776, 0.3919], ["N", "2i", 0.1884, 0.6974, 0.5526]], "relaxed_in": "r²SCAN+rVV10", "before_relaxation": {"source": "a measured one from the Crystallography Open Database", "space_group": "P-1", "cell": {"a": 3.817, "b": 6.516, "c": 13.531, "alpha": 86.89, "beta": 86.97, "gamma": 84.98}, "sites": [["C", "2i", 0.012, 0.1578, 0.3915], ["C", "2i", 0.039, 0.4033, 0.2446], ["C", "2i", 0.082, 0.9832, 0.4524], ["C", "2i", 0.114, 0.2047, 0.2881], ["C", "2i", 0.14, 0.4399, 0.1449], ["C", "2i", 0.264, 0.7797, 0.456], ["C", "2i", 0.289, 0.0498, 0.233], ["C", "2i", 0.312, 0.2885, 0.0911], ["C", "2i", 0.387, 0.0924, 0.1337], ["H", "2i", 0.08, 0.564, 0.113], ["H", "2i", 0.14, 0.47, 0.718], ["H", "2i", 0.325, 0.565, 0.568], ["H", "2i", 0.33, 0.919, 0.264], ["H", "2i", 0.38, 0.345, 0.014], ["H", "2i", 0.47, 0.015, 0.902], ["O", "2i", 0.4477, 0.6812, 0.3945], ["N", "2i", 0.1913, 0.7018, 0.5534]]}}, "values": {"formation_energy_eV_per_atom": -0.104, "energy_above_hull_meV_per_atom": 193, "cohesive_energy_eV_per_atom": 5.46, "band_gap_eV": 1.31, "gap_is_direct": true, "least_direct_gap_eV": 1.31, "density_g_per_cm3": 1.52, "volume_Å3_per_atom": 9.29, "magnetic_order": "none", "covalent_groups_of_non_metals_per_formula_unit": {"C18H12N2O2": 1}, "dimensions_of_bonding": 0, "is_polar": false, "nearest_neighbours_Å": {"H–N": 1.03, "C–H": 1.08, "C–O": 1.24, "C–C": 1.38, "C–N": 1.38}, "neighbours": {"C1": "1 N at 1.38 Å and 2 C at 1.39 and 1.44 Å", "C2, C5, C7, C8 and C9": "1 H at 1.08 to 1.09 Å and 2 C at 1.38 to 1.41 Å (C–C–C 120°)", "C3 and C4": "3 C at 1.39 to 1.44 Å", "C6": "1 O at 1.24 Å, 1 N at 1.40 Å and 1 C at 1.44 Å", "H1, H2, H4, H5 and H6": "1 C at 1.08 to 1.09 Å", "H3": "1 N at 1.03 Å, facing 1 O at 1.76 Å (N–H···O 173°)", "O": "1 C at 1.24 Å", "N": "1 H at 1.03 Å and 2 C at 1.38 and 1.40 Å (C–N–C 112°)"}, "lowest_mixture_of_other_formulas": [{"formula": "C", "share_of_atoms": 0.515}, {"formula": "NH3·H2O", "space_group": "Pbca", "share_of_atoms": 0.412, "formation_energy_eV_per_atom": -0.675}, {"formula": "CH4", "space_group": "I-43m", "share_of_atoms": 0.073, "formation_energy_eV_per_atom": -0.258, "structure_is_from": "the Materials Project"}], "energy_above_that_mixture_meV_per_atom": 193}, "measured": ["Measured at an unlisted temperature: a = 3.817 Å, b = 6.516 Å, c = 13.531 Å, α = 86.89°, β = 86.97° and γ = 84.98° (Mizuguchi et al., Acta Crystallographica B, 1992; COD 2100836). The relaxed volume is 5.5% smaller. In the measured cell, the relaxed fractional coordinates put every atom but H within 0.07 Å of its measured place, and every H within 0.27 Å. A measured place of H is often rough, above all where it was found with X-rays, which hardly see H and put it too near the atom that it is bonded to.", "Measured on C18H12N2O2 (P-1): optical gap 2.1 eV (film, UV-Vis absorption onset).", "Measured: volume 9.83 Å³/atom (diffraction)."], "notes_on_the_results": {"notes": ["DFT reaches this structure both by itself and after a learned potential has taken the relaxation's first steps. No distortion of lower symmetry was looked for, except any that an order of spins or orbitals brings, so the crystal may be unstable against one.", "Its volume ends 6% smaller than in the measured structure from which it began. The calculation leaves out thermal and zero-point expansion.", "The strongest bonds, judged by their lengths, form separate C₁₈H₁₂O₂N₂ groups, and the shortest contact between those is H–O at 1.76 Å. Between atoms other than H it is O–N at 2.78 Å.", "No moments survive from a start with parallel spins.", "The band gap is direct, at the zone-boundary point k = (0.5, 0, 0.5). The conduction bands are as low at the zone-boundary point k = (0.5, 0, 0), to within 0.01 eV. Here k is in the reciprocal axes of the conventional cell.", "In our tests on crystals of molecules, so narrow a gap in r²SCAN+rVV10 was typically 25 to 40% narrower than HSE06's, which may itself be too narrow."]}, "run_times": {"relaxation_and_ground_state": ["The learned potential PET-MAD, first guess at the structure, which DFT may not use (34 atoms): 32 s on 4 vCPUs (AMD EPYC).", "r²SCAN+rVV10 single point, 2 runs (34 atoms, 30 k-points, spin-polarised): 11 to 18 s each on 16 vCPUs (Intel Xeon).", "r²SCAN+rVV10 relaxation, 5 runs (34 atoms): from 8 s (30 k-points, 2 steps) to 40 s (30 k-points, 15 steps) on 16 vCPUs (Intel Xeon), summing to 1.8 min.", "r²SCAN+rVV10 single point with band energies, 3 runs (34 atoms, 30 k-points): from 8 s (bands at 15 k-points) to 23 s (bands at 122 k-points) on 16 vCPUs (Intel Xeon), summing to 43 s.", "Together these used 50 vCPU-minutes."]}}